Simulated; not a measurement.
{"formula": "Eu4LuSn3S12", "space_group": "Pmc2_1", "property": "orbital make-up of the electronic states", "method": {"name": "r²SCAN, with Löwdin's projections of the states", "program": "our DFT code", "known_error": "In our tests on 61 crystals, our DFT code and VASP agreed within 0.05 eV on a centre and 1 point on a share nine times in ten, but another choice of orbitals often changes a share by 10 to 60% of itself, and typically moves a centre by 0.1 eV, or by 0.3 for an early metal's d and 0.7 for a metal's p."}, "notes": ["Our DFT code projects the states on free atoms' orbitals, made orthogonal by Löwdin's method, and our own script averages over energy, so counts and shares are approximate.", "A shell's centre is the mean energy of the middle 80% of its filled states, over all its element's atoms, and its marks are the means around their 10% and 90% points. Its count includes its share of the bonds, so a formally empty shell has one too.", "Energies are from the Fermi level, and states are counted down to −12 eV, or −17 for Eu 5d, Lu 5d, Sn 5s, Sn 5p and S 3p. A shell may have gaps between its marks, so its centre is a mean and needn't be a level. Weight in a distant band can pull a mark far out, and the centre too.", "Densities of states are of both spins, and are converged to about 5%, except beside narrow peaks and in dips. Those at the Fermi level are averaged over about 0.1 eV, so beside a steep edge they take in its tail.", "Most metals' empty p shells aren't projected on, so their neighbours' counts and shares take in part of that weight.", "The d shells of Eu and Lu are wide enough to take in part of the neighbours' states, so their weight in the filled states and at the Fermi level can be too high.", "r²SCAN puts Lu's filled 4f levels too high, so their centre is too shallow.", "The remaining notes are on the crystal's structure and ground state.", "r²SCAN can make the volume of a compound of divalent Eu 5% too small.", "r²SCAN can choose the wrong magnetic order in a metal."], "caution": "The crystal's structure or ground state is in some doubt; see the notes after the results.", "values": {"filled_shells": {"Eu 5d": {"electrons_per_atom": 1.5, "centre_eV": null, "lower_mark_eV": null, "upper_mark_eV": -2.0}, "Eu 4f": {"electrons_per_atom": 6.7, "centre_eV": -0.31, "lower_mark_eV": -0.5, "upper_mark_eV": -0.1}, "Lu 5d": {"electrons_per_atom": 1.8, "centre_eV": null, "lower_mark_eV": null, "upper_mark_eV": -2.2}, "Lu 4f": {"electrons_per_atom": 14.0, "centre_eV": -5.29, "lower_mark_eV": -5.4, "upper_mark_eV": -5.2}, "Sn 5s": {"electrons_per_atom": 1.2, "centre_eV": -8.81, "lower_mark_eV": -14.3, "upper_mark_eV": -5.6}, "Sn 5p": {"electrons_per_atom": 1.9, "centre_eV": null, "lower_mark_eV": null, "upper_mark_eV": -3.1}, "S 3p": {"electrons_per_atom": 4.6, "centre_eV": -3.19, "lower_mark_eV": -5.5, "upper_mark_eV": -1.7}}, "states_at_the_fermi_level_per_eV_per_atom": null, "mean_states_per_eV_per_atom_in_ranges_from_the_fermi_level": {"−1.5 to 0 eV": 1.0, "−0.3 to 0 eV": null, "0 to 0.3 eV": 0.18, "0 to 1.5 eV": 0.19}, "shares_at_the_fermi_level_percent": {"Eu 4f": 95, "S 3p": 3, "Eu 5d": 1}, "states_at_the_fermi_level_per_eV_per_atom_of_its_element": null}, "structure": {"cell": {"a": 3.929, "b": 20.179, "c": 11.44}, "sites": [["Eu", "2a", 0, 0.086, 0], ["Eu", "2a", 0, 0.2581, 0.2242], ["Eu", "2a", 0, 0.3787, 0.5895], ["Eu", "2a", 0, 0.4139, 0.9647], ["Lu", "2a", 0, 0.103, 0.6391], ["Sn", "2b", 0.5, 0.0868, 0.3323], ["Sn", "2b", 0.5, 0.2471, 0.8139], ["Sn", "2b", 0.5, 0.4225, 0.3028], ["S", "2a", 0, 0.0135, 0.2603], ["S", "2a", 0, 0.1569, 0.4162], ["S", "2a", 0, 0.238, 0.662], ["S", "2a", 0, 0.2462, 0.9608], ["S", "2a", 0, 0.4884, 0.239], ["S", "2b", 0.5, 0.0288, 0.5302], ["S", "2b", 0.5, 0.1205, 0.8061], ["S", "2b", 0.5, 0.1553, 0.1504], ["S", "2b", 0.5, 0.317, 0.4107], ["S", "2b", 0.5, 0.3517, 0.1224], ["S", "2b", 0.5, 0.3704, 0.7844], ["S", "2b", 0.5, 0.4776, 0.4999]], "relaxed_in": "r²SCAN", "starting_structure": "a calculated one from the Materials Project"}, "ground_state": {"method": "r²SCAN", "program": "our DFT code", "energy_above_hull_meV_per_atom": 0, "magnetic_order": "ferrimagnetic", "kind_of_order_is_decided_in_this_method": false}, "notes_on_the_results": {"notes": ["Part of Eu 5d lies far down, among the s bands, which pull its lower mark down to −13.2 eV, and can pull its centre too, which comes out at −5.14 eV, so neither is given as a value.", "Part of Lu 5d lies far down, among the s bands, which pull its lower mark down to −13.2 eV, and can pull its centre too, which comes out at −5.14 eV, so neither is given as a value.", "Part of Sn 5p lies far down, among the s bands, which pull its lower mark down to −13.5 eV, and can pull its centre too, which comes out at −6.76 eV, so neither is given as a value.", "No value is given for the states at the Fermi level, since the states vary too steeply with energy there for an average to describe them.", "No value is given for the mean density of states from −0.3 to 0 eV, since the k-mesh may be too coarse for it.", "Within 1.5 eV of the Fermi level the density of states, per eV and atom and averaged over about 0.1 eV, is highest (2.93) at −0.25 eV. It stays above half of that from −0.58 to −0.03 eV. Unaveraged, it is under 0.002, as in a gap or a very light band, from about −1.21 to −0.56 eV.", "These states are calculated without spin–orbit coupling, which would split Eu 4f, Lu 4f and Sn 5p.", "The remaining notes are on the crystal's structure and ground state.", "The magnetic order is undecided, since the lowest states are too close to rank with confidence.", "r²SCAN puts europium's filled 4f states too high, which often closes a gap, and then makes its magnetic order unreliable. In that functional the crystal's electrons nearly fill whole bands, so the real one may well be a semiconductor."]}, "run_times": {"this_property": ["Our DFT code, r²SCAN single point with density of states, with its SCF unconverged (40 atoms, 81 k-points, 408-point k-mesh for the density of states, spin-polarised): 20 min on 16 vCPUs (AMD EPYC).", "Our DFT code, r²SCAN single point with density of states (40 atoms, 81 k-points, 408-point k-mesh for the density of states, spin-polarised): 4.4 h on 32 vCPUs (AMD EPYC).", "Our DFT code, r²SCAN single point with density of states (40 atoms, 210 k-points, 408-point k-mesh for the density of states, spin-polarised): 74 min on 16 vCPUs (AMD EPYC).", "Together these used 165 vCPU-hours."]}}